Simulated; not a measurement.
{"formula": "VSe2", "space_group": "Fmm2", "property": "electric field gradients and quadrupole couplings", "method": {"name": "r²SCAN+rVV10", "program": "dft", "known_error": "In our tests on 74 crystals, none a known magnet or with a U, 83 quadrupole couplings lay typically 10% from the measured ones, but small ones can be far off, and in four salts with nearly degenerate d orbitals Fe's Mössbauer splittings were mostly 1.6 to 3 times too large."}, "notes": ["The gradients are for atoms at rest. Vzz is the tensor's principal value of largest size. A coupling is the size of eQVzz/h, for the isotope's tabulated quadrupole moment Q (Stone, IAEA, INDC(NDS)-0833, 2021).", "The gradients are those of the magnetic state, whose order, uneven filling of the orbitals or slight distortion can give a site a gradient or an asymmetry that the structure's symmetry forbids. Where it makes a site's atoms differ, the largest is given. An NQR line leaves out the hyperfine field of that order, which would split it.", "The remaining notes are on the crystal's structure and ground state.", "Without a U, the gap in r²SCAN+rVV10 of a compound with moments on an open d shell can be several times too narrow.", "r²SCAN+rVV10 can choose the wrong magnetic order, or give one to a crystal that really has none."], "structure": {"cell": {"a": 3.343, "b": 12.962, "c": 5.76}, "sites": [["V", "4a", 0, 0, 0], ["Se", "8c", 0, 0.122, 0.3338]], "relaxed_in": "r²SCAN+rVV10", "starting_structure": "a calculated one from the Alexandria database"}, "values": {"sites": {"V": {"Vzz_1e21_V_per_m2": -5.49, "asymmetry": 0.02, "Vzz_axis": "along b", "isotope": "51V", "quadrupole_coupling_size_MHz": 6.9, "highest_NQR_line_MHz": 1.48}, "Se": {"Vzz_1e21_V_per_m2": -9.88, "asymmetry": 0.02}}}, "ground_state": {"method": "r²SCAN+rVV10", "program": "dft", "energy_above_hull_meV_per_atom": 10, "magnetic_order": "antiferromagnetic"}, "notes_on_the_results": {"notes": ["By Löwdin's projections, V's d orbitals hold 3.82 electrons, and dxy + dx²−y² − (dxz + dyz)/2 − dz² is −0.13, with z along the axis of Vzz. These counts move charge from anions to cations, so they compare only between sites with like neighbours, and to about 0.03 electron. A positive imbalance makes Vzz more positive, but uneven p orbitals, which aren't counted, often outweigh it."]}, "run_times": {"this_property": ["r²SCAN+rVV10 single point with electric field gradients (6 atoms, 384 k-points, spin-polarised): 50 s on 4 vCPUs (AMD EPYC).", "r²SCAN+rVV10 single point (6 atoms, 384 k-points, spin-polarised): 55 s on 4 vCPUs (AMD EPYC).", "Together these used 7.0 vCPU-minutes."]}}